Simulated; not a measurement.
{"formula": "Sr2Mg5Zn4", "space_group": "C2/m", "property": "orbital make-up of the electronic states", "method": {"name": "r²SCAN, with Löwdin's projections of the states", "program": "our DFT code", "known_error": "In our tests on 61 crystals, our DFT code and VASP agreed within 0.05 eV on a centre and 1 point on a share nine times in ten, but another choice of orbitals often changes a share by 10 to 60% of itself, and typically moves a centre by 0.1 eV, or by 0.3 for an early metal's d and 0.7 for a metal's p."}, "notes": ["Our DFT code projects the states on free atoms' orbitals, made orthogonal by Löwdin's method, and our own script averages over energy, so counts and shares are approximate.", "A shell's centre is the mean energy of the middle 80% of its filled states, over all its element's atoms, and its marks are the means around their 10% and 90% points. Its count includes its share of the bonds, so a formally empty shell has one too.", "In our tests against measurement (in arXiv:1505.05245 and arXiv:2007.11150), r²SCAN put the d states of Zn and Cd 1.6 to 3.2 eV too high.", "Energies are from the Fermi level, and states are counted down to −17 eV. A shell may have gaps between its marks, so its centre is a mean and needn't be a level. Weight in a distant band can pull a mark far out, and the centre too.", "Densities of states are of both spins, and are converged to about 5%, except beside narrow peaks and in dips. Those at the Fermi level are averaged over about 0.1 eV, so beside a steep edge they take in its tail.", "The empty d shell of Sr is projected on for the shares, and not for the counts.", "The d shell of Sr is wide enough to take in part of the neighbours' states, so its weight at the Fermi level can be too high."], "caution": "Some of these results are doubtful; see the notes after them.", "structure": {"cell": {"a": 13.542, "b": 6.194, "c": 8.6, "beta": 130.29}, "sites": [["Sr", "4i", 0.2857, 0, 0.7293], ["Mg", "2a", 0, 0, 0], ["Mg", "8j", 0.0414, 0.2526, 0.7242], ["Zn", "4i", 0.2243, 0, 0.0497], ["Zn", "4i", 0.3449, 0, 0.4143]], "relaxed_in": "r²SCAN", "starting_structure": "a calculated one from the Alexandria database"}, "values": {"filled_shells": {"Zn 3d": {"electrons_per_atom": 10.0, "centre_eV": -7.43, "lower_mark_eV": -7.8, "upper_mark_eV": -7.2}}, "states_at_the_fermi_level_per_eV_per_atom": 0.55, "mean_states_per_eV_per_atom_in_ranges_from_the_fermi_level": {"−1.5 to 0 eV": 0.46, "−0.3 to 0 eV": 0.57, "0 to 0.3 eV": 0.5, "0 to 1.5 eV": 0.45}, "shares_at_the_fermi_level_percent": {"Sr 4d": 34, "the rest": 66}, "states_at_the_fermi_level_per_eV_per_atom_of_its_element": {"Sr 4d": 1.02, "Zn 3d": 0.005}}, "ground_state": {"method": "r²SCAN", "program": "our DFT code", "energy_above_hull_meV_per_atom": 65, "magnetic_order": "none"}, "notes_on_the_results": {"notes": ["Within 1.5 eV of the Fermi level the density of states, per eV and atom and averaged over about 0.1 eV, is highest (0.58) at −0.10 eV. Within 1.5 eV of the Fermi level it is lowest (0.32) at the lower end of that range.", "The rest of the states lies in shells that aren't named, such as most elements' outer s, or in no orbital, as between the atoms. At the Fermi level it is so large that the named shells are a poor description. Most metals' empty p shells aren't projected on, so their neighbours' counts and shares take in part of that weight."]}, "run_times": {"this_property": ["Our DFT code, r²SCAN single point with density of states, 2 runs (11 atoms, 7×7×7 k-mesh, 13×13×13 k-mesh for the density of states): 63 to 71 s each on 16 vCPUs (AMD EPYC).", "Of these, the runs added for the analysis of the shells (methods run: r²SCAN) used 19 vCPU-minutes.", "Of these, the runs added for the analysis of the Fermi level (methods run: r²SCAN) used 17 vCPU-minutes.", "A calculation may also rest on runs that weren't added for it."]}}